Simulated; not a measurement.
{"formula": "LaV4Fe8", "space_group": "I4/mmm", "property": "Bader charges", "method": {"name": "r²SCAN, with Bader's analysis of the density", "program": "our DFT code", "known_error": "In our tests on over 100 crystals, our DFT code's and VASP's mean charges of an element differed by 0.01 e in the median, and by about 0.3 e at most, in perchlorates, where our DFT code's match a calculation with all the electrons."}, "notes": ["A Bader charge is not an oxidation state: in a salt it's usually smaller, and in an alloy it also counts how the atoms share the space.", "Our own script averages the atoms' charges, and gives any maximum of the density on a bond between two like atoms of a non-metal or metalloid to those atoms.", "Electrons between the atoms, as in an electride, count as an atom's unless the density has a maximum there.", "The remaining notes are on the crystal's structure and ground state.", "r²SCAN puts the magnetic metals Cr, Fe and Co too low in energy beside many of their compounds, so one that has been made can seem unstable, most of all where that element is among its competing phases.", "r²SCAN can give a metal moments that are too large, or that the real one lacks, and can choose the wrong order."], "structure": {"cell": {"a": 8.757, "c": 4.751}, "sites": [["La", "2a", 0, 0, 0], ["V", "8i", 0.36, 0, 0], ["Fe", "8f", 0.25, 0.25, 0.25], ["Fe", "8j", 0.267, 0.5, 0]], "relaxed_in": "r²SCAN", "starting_structure": "a guess, made by putting other elements into another crystal's structure, and relaxing or resizing it with learned potentials"}, "values": {"mean_charges_e": {"La": 1.32, "V": 0.66, "Fe": -0.49}, "mean_basin_volumes_Å3": {"La": 20.0, "V": 11.7, "Fe": 14.4}}, "ground_state": {"method": "r²SCAN", "program": "our DFT code", "energy_above_hull_meV_per_atom": 133, "magnetic_order": "ferrimagnetic"}, "run_times": {"this_property": ["Our DFT code, r²SCAN single point with Bader charges (13 atoms, 648 k-points, spin-polarised): 39 s on 16 vCPUs (AMD EPYC)."]}}